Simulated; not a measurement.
{"series": "hfac* + CH3CH2OH* → Hhfac* + CH3CH2O* (Hhfac is hexafluoroacetylacetone (enol), C5H2O2F6) (hfac is hexafluoroacetylacetonate, C5HO2F6), on the clean faces of conductors", "what_changes": "the face", "about": "These values are gathered from the members' own records, and the series may have further members that aren't given here. A pair of members is compared in the methods that have both. The methods disagree on it if two put it in opposite orders, each by more than any stated margin, and it's otherwise too close to tell if one is within that margin. Signs are counted likewise. A percentage is null where the mean size is within the margin. Agreement between methods doesn't show that they're right.", "quantities": [{"quantity": "the reaction's energy, in eV", "methods_and_checks": ["Plane-wave PAW DFT. rev-vdW-DF2 made the structures and vibrations, from starts that learned potentials proposed, and r²SCAN+rVV10, optB88-vdW and RPBE are single points on those structures. optB88-vdW is close kin to rev-vdW-DF2, so their agreement shows little, and RPBE has no dispersion, so it binds large fragments too weakly. A star marks what is adsorbed. Each fragment is alone in its cell on a clean face, where a film that grows is crowded and rough. Energies are electronic, with no zero-point energy unless they say so. Against 9 binding energies of H, O and small molecules on Ru, Rh and Ir, derived from measurements, the mean absolute error was 0.33 eV (29% of the mean size) in rev-vdW-DF2, 0.49 (43%) in r²SCAN+rVV10, 0.33 (29%) in optB88-vdW and 0.29 (25%) in RPBE. In rev-vdW-DF2, all of them were too strong. RPBE's error is mostly that of NH₃ and two alkanes, which it binds too weakly or not at all. In rev-vdW-DF2, 7 differences between them of over 0.2 eV (0.61 on average) were 25% off, and 100% had the right sign. So rev-vdW-DF2 missed our pass mark (0.2 eV and 25%, with differences under 50% off and 85% right in sign). Trends between faces are barely tested. No measured case had a halogen, a precursor or a large ligand, or was on Mo or a compound."], "members": [{"member": "Cu(111)", "rev-vdW-DF2": 0.01, "r²SCAN+rVV10": 0.19, "optB88-vdW": 0.02, "RPBE": -0.18}, {"member": "Ir(111)", "rev-vdW-DF2": 0.07, "r²SCAN+rVV10": 0.05, "optB88-vdW": 0.09, "RPBE": 0.21}, {"member": "Rh(111)", "rev-vdW-DF2": -0.17, "r²SCAN+rVV10": -0.2, "optB88-vdW": -0.14, "RPBE": -0.01}, {"member": "Ru(0001)", "rev-vdW-DF2": -0.28, "r²SCAN+rVV10": -0.28, "optB88-vdW": -0.27, "RPBE": -0.17}], "agreement": {"margin": 0.05, "all methods but RPBE": {"on_each_member's_sign": {"agree": 2, "disagree": 0, "too_close_to_tell": 2}, "on_each_pair's_order": {"agree": 5, "disagree": 1}}, "all methods": {"on_each_member's_sign": {"agree": 1, "disagree": 1, "too_close_to_tell": 2}, "on_each_pair's_order": {"agree": 3, "disagree": 2, "too_close_to_tell": 1}}, "r²SCAN+rVV10 against rev-vdW-DF2": {"on_each_member's_sign": {"agree": 2, "disagree": 0, "too_close_to_tell": 2}, "on_each_pair's_order": {"agree": 5, "disagree": 1}, "mean_difference": 0.0325, "mean_absolute_difference_as_percent_of_the_mean_size": 43.4, "mean_absolute_difference_in_changes_between_members_as_percent_of_their_mean_size": 52.8}, "optB88-vdW against rev-vdW-DF2": {"on_each_member's_sign": {"agree": 3, "disagree": 0, "too_close_to_tell": 1}, "on_each_pair's_order": {"agree": 6, "disagree": 0}, "mean_difference": 0.0175, "mean_absolute_difference_as_percent_of_the_mean_size": 13.2, "mean_absolute_difference_in_changes_between_members_as_percent_of_their_mean_size": 5.7}, "RPBE against rev-vdW-DF2": {"on_each_member's_sign": {"agree": 2, "disagree": 0, "too_close_to_tell": 2}, "on_each_pair's_order": {"agree": 4, "disagree": 1, "too_close_to_tell": 1}, "mean_difference": 0.055, "mean_absolute_difference_as_percent_of_the_mean_size": 113.2, "mean_absolute_difference_in_changes_between_members_as_percent_of_their_mean_size": 87.8}}}, {"quantity": "the barrier, as the rise from the reactants to the highest of them, the top and the products, in eV", "methods_and_checks": ["Plane-wave PAW DFT. rev-vdW-DF2 made the structures and vibrations, from starts that learned potentials proposed, and r²SCAN+rVV10, optB88-vdW and RPBE are single points on those structures. optB88-vdW is close kin to rev-vdW-DF2, so their agreement shows little, and RPBE has no dispersion, so it binds large fragments too weakly. A star marks what is adsorbed. Each fragment is alone in its cell on a clean face, where a film that grows is crowded and rough. Energies are electronic, with no zero-point energy unless they say so. Against 15 barriers of small molecules on Ru, Rh, Ir and NiAl, derived from measurements (three are those of functionals that match molecular beams, one of them RPBE), the mean absolute error was 0.41 eV (46% of the mean size) in rev-vdW-DF2, 0.50 (55%) in r²SCAN+rVV10, 0.35 (39%) in optB88-vdW and 0.16 (18%) in RPBE. On average rev-vdW-DF2 put the 7 from the gas 0.56 eV (77%) too low, the 5 splittings on the surface 0.29 eV (31%) too low and the 3 recombinations 0.28 eV (22%) too high. In rev-vdW-DF2, 29 differences between them of over 0.2 eV (0.87 on average) were 58% off, and 86% had the right sign. So rev-vdW-DF2 missed our pass mark (0.2 eV and 25%, with differences under 50% off and 85% right in sign). RPBE met it. Trends between faces are barely tested. No measured case had a halogen, a precursor or a large ligand, or was on Mo or a silicide."], "members": [{"member": "Cu(111)", "note": "The minimum just before the top, with the reactants side by side, lies 0.34 eV below them apart, so the barrier from there is that much higher.", "rev-vdW-DF2": 0.33, "r²SCAN+rVV10": 0.26, "optB88-vdW": 0.37, "RPBE": 1.06}, {"member": "Ir(111)", "note": "The minimum just before the top, with the reactants side by side, lies 0.44 eV below them apart, so the barrier from there is that much higher.", "rev-vdW-DF2": 0.07, "r²SCAN+rVV10": 0.05, "optB88-vdW": 0.09, "RPBE": 0.21}, {"member": "Rh(111)", "note": "The minimum just before the top, with the reactants side by side, lies 0.42 eV below them apart, so the barrier from there is that much higher.", "rev-vdW-DF2": 0.08, "r²SCAN+rVV10": 0.09, "optB88-vdW": 0.09, "RPBE": 0.28}, {"member": "Ru(0001)", "note": "In DFT a rough band between a minimum of the reactants and one of the products showed no saddle above both, so the top is the highest minimum on it. The minimum just before the top, with the reactants side by side, lies 0.36 eV below them apart, so the barrier from there is that much higher.", "rev-vdW-DF2": 0.09, "r²SCAN+rVV10": 0.09, "optB88-vdW": 0.08, "RPBE": 0.27}], "agreement": {"margin": 0.05, "all methods but RPBE": {"on_each_member's_sign": {"agree": 3, "disagree": 0, "too_close_to_tell": 1}, "on_each_pair's_order": {"agree": 3, "disagree": 0, "too_close_to_tell": 3}}, "all methods": {"on_each_member's_sign": {"agree": 3, "disagree": 0, "too_close_to_tell": 1}, "on_each_pair's_order": {"agree": 3, "disagree": 0, "too_close_to_tell": 3}}, "r²SCAN+rVV10 against rev-vdW-DF2": {"on_each_member's_sign": {"agree": 3, "disagree": 0, "too_close_to_tell": 1}, "on_each_pair's_order": {"agree": 3, "disagree": 0, "too_close_to_tell": 3}, "mean_difference": -0.02, "mean_absolute_difference_as_percent_of_the_mean_size": 17.5, "mean_absolute_difference_in_changes_between_members_as_percent_of_their_mean_size": 32.9}, "optB88-vdW against rev-vdW-DF2": {"on_each_member's_sign": {"agree": 4, "disagree": 0}, "on_each_pair's_order": {"agree": 3, "disagree": 0, "too_close_to_tell": 3}, "mean_difference": 0.015, "mean_absolute_difference_as_percent_of_the_mean_size": 14.0, "mean_absolute_difference_in_changes_between_members_as_percent_of_their_mean_size": 20.3}, "RPBE against rev-vdW-DF2": {"on_each_member's_sign": {"agree": 4, "disagree": 0}, "on_each_pair's_order": {"agree": 3, "disagree": 0, "too_close_to_tell": 3}, "mean_difference": 0.312, "mean_absolute_difference_as_percent_of_the_mean_size": 219.3, "mean_absolute_difference_in_changes_between_members_as_percent_of_their_mean_size": 226.6}}}]}